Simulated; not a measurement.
{"formula": "Fe3Co4Ge2", "space_group": "P-3m1", "property": "orbital make-up of the electronic states", "method": {"name": "r²SCAN, with Löwdin's projections of the states", "program": "our DFT code", "known_error": "In our tests on 61 crystals, our DFT code and VASP agreed within 0.05 eV on a centre and 1 point on a share nine times in ten, but another choice of orbitals often changes a share by 10 to 60% of itself, and typically moves a centre by 0.1 eV, or by 0.3 for an early metal's d and 0.7 for a metal's p."}, "notes": ["Our DFT code projects the states on free atoms' orbitals, made orthogonal by Löwdin's method, and our own script averages over energy, so counts and shares are approximate.", "A shell's centre is the mean energy of the middle 80% of its filled states, over all its element's atoms, and its marks are the means around their 10% and 90% points. Its count includes its share of the bonds, so a formally empty shell has one too.", "Energies are from the Fermi level, and states are counted down to −12 eV, or −17 for Ge 4s and Ge 4p. A shell may have gaps between its marks, so its centre is a mean and needn't be a level. Weight in a distant band can pull a mark far out, and the centre too.", "Densities of states are of both spins, and are converged to about 5%, except beside narrow peaks and in dips. Those at the Fermi level are averaged over about 0.1 eV, so beside a steep edge they take in its tail.", "The rest of the states lies in shells that aren't named, such as most elements' outer s, or in no orbital, as between the atoms. Most metals' empty p shells aren't projected on, so their neighbours' counts and shares take in part of that weight.", "The remaining notes are on the crystal's structure and ground state.", "r²SCAN puts the magnetic metals Cr, Fe and Co too low in energy beside many of their compounds, so one that has been made can seem unstable, most of all where that element is among its competing phases.", "r²SCAN can give a metal moments that are too large, or that the real one lacks, and can choose the wrong order."], "structure": {"cell": {"a": 4.019, "c": 7.465}, "sites": [["Fe", "1a", 0, 0, 0], ["Fe", "2d", "1/3", "2/3", 0.4375], ["Co", "2c", 0, 0, 0.3322], ["Co", "2d", "1/3", "2/3", 0.1077], ["Ge", "2d", "1/3", "2/3", 0.7775]], "relaxed_in": "r²SCAN", "starting_structure": "a calculated one from the Alexandria database"}, "values": {"filled_shells": {"Fe 3d": {"electrons_per_atom": 6.7, "centre_eV": -3.33, "lower_mark_eV": -5.4, "upper_mark_eV": -1.5}, "Co 3d": {"electrons_per_atom": 7.9, "centre_eV": -2.68, "lower_mark_eV": -4.9, "upper_mark_eV": -1.1}, "Ge 4s": {"electrons_per_atom": 1.4, "centre_eV": -10.35, "lower_mark_eV": -11.8, "upper_mark_eV": -4.8}, "Ge 4p": {"electrons_per_atom": 3.4, "centre_eV": -4.96, "lower_mark_eV": -7.2, "upper_mark_eV": -1.6}}, "states_at_the_fermi_level_per_eV_per_atom": 0.53, "mean_states_per_eV_per_atom_in_ranges_from_the_fermi_level": {"−1.5 to 0 eV": 0.62, "−0.3 to 0 eV": 0.37, "0 to 0.3 eV": 0.39, "0 to 1.5 eV": 0.84}, "shares_at_the_fermi_level_percent": {"Co 3d": 49, "Fe 3d": 32, "Ge 4p": 9, "Ge 4s": 2, "the rest": 8}, "states_at_the_fermi_level_per_eV_per_atom_of_its_element": {"Fe 3d": 0.51, "Co 3d": 0.58, "Ge 4s": 0.039, "Ge 4p": 0.22}}, "ground_state": {"method": "r²SCAN", "program": "our DFT code", "energy_above_hull_meV_per_atom": 33, "magnetic_order": "ferromagnetic"}, "notes_on_the_results": {"notes": ["Within 1.5 eV of the Fermi level the density of states, per eV and atom and averaged over about 0.1 eV, is highest (1.50) at +1.10 eV. Within 1.5 eV of the Fermi level it is lowest (0.27) at −0.25 eV."]}, "run_times": {"this_property": ["Our DFT code, r²SCAN single point with density of states (9 atoms, 500 k-points, 3,249-point k-mesh for the density of states, spin-polarised): 31 s on 16 vCPUs (AMD EPYC)."]}}